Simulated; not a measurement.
{"formula": "C9H9Cl2NO", "space_group": "P-1", "property": "effective masses", "method": {"name": "r²SCAN+rVV10 without spin–orbit coupling or phonons, as the bare bands' conductivity masses, averaged over each edge's carriers at 300 K", "program": "The DFT code and BoltzTraP2 26.3.1"}, "notes": ["A carrier's mass is the harmonic mean over directions.", "The distance to the next band is the least at one k-point, among the states within 0.1 eV of the edge.", "A density-of-states mass gives the effective density of states at 300 K, and can lie under the conductivity mass where a band isn't parabolic.", "Coordinates of k are in the reciprocal axes of the conventional cell.", "The remaining notes are on the crystal's structure and ground state.", "In a crystal of molecules, the gap in r²SCAN+rVV10 was typically 35 to 45% narrower than by G₀W₀ in our tests."], "caution": "The crystal's structure or ground state is in some doubt; see the notes after the results.", "values": {"electron_mass_mₑ": 4.2, "electron_masses_by_direction_mₑ": {"at 5° from [11−1]": 2.6, "at 12° from [011]": 5.1, "at 22° from a": 7.5}, "electron_density_of_states_mass_mₑ": 3.6, "effective_density_of_conduction_states_at_300_K_per_cm3": 1.7e+20, "conduction_bottom_at": "zone-boundary point k = (0, 0, 0.5)", "distance_to_the_next_conduction_band_eV": 0.15, "hole_mass_mₑ": 8.8, "hole_masses_by_direction_mₑ": {"at 9° from c": 4.6, "at 25° from [11−1]": 13, "at 16° from [1−10]": 23}, "hole_density_of_states_mass_mₑ": 8.9, "effective_density_of_valence_states_at_300_K_per_cm3": 6.6e+20, "valence_top_at": "zone-boundary point k = (0, 0, 0.5)", "distance_to_the_next_valence_band_eV": 0.0}, "structure": {"cell": {"a": 6.762, "b": 7.48, "c": 10.297, "alpha": 84.16, "beta": 68.31, "gamma": 77.69}, "sites": [["C", "2i", 0.0554, 0.2796, 0.4635], ["C", "2i", 0.1622, 0.7543, 0.68], ["C", "2i", 0.1775, 0.5866, 0.7513], ["C", "2i", 0.1942, 0.9093, 0.7277], ["C", "2i", 0.2175, 0.5777, 0.8749], ["C", "2i", 0.2415, 0.3054, 0.3313], ["C", "2i", 0.2409, 0.9016, 0.8492], ["C", "2i", 0.2478, 0.7335, 0.9221], ["C", "2i", 0.2872, 0.0661, 0.8953], ["H", "2i", 0.1572, 0.4666, 0.7102], ["H", "2i", 0.1925, 0.0942, 1.0053], ["H", "2i", 0.1824, 1.038, 0.6695], ["H", "2i", 0.2563, 0.2216, 0.2465], ["H", "2i", 0.2191, 0.4491, 0.2979], ["H", "2i", 0.2277, 0.4506, 0.9345], ["H", "2i", 0.2515, 0.1856, 0.832], ["H", "2i", 0.3876, 0.2717, 0.357], ["H", "2i", 0.4579, 0.0454, 0.8838], ["O", "2i", 0.0591, 0.295, 0.5795], ["N", "2i", 0.1182, 0.7679, 0.5542], ["Cl", "2i", 0.292, 0.7178, 0.0789], ["Cl", "2i", 0.3321, 0.8028, 0.4033]], "relaxed_in": "r²SCAN+rVV10", "starting_structure": "a measured one from the Crystallography Open Database"}, "ground_state": {"method": "r²SCAN+rVV10", "program": "dft", "energy_above_hull_meV_per_atom": 299, "magnetic_order": "none"}, "notes_on_the_results": {"notes": ["The remaining notes are on the crystal's structure and ground state.", "The crystal's relaxation moved far from the starting structure.", "Its volume ends 11% smaller than in the measured structure from which it began. The calculation leaves out thermal and zero-point expansion."], "on_the_method": {"known_error": "We have no test on crystals of molecules or on bands as narrow as its electrons' and holes', whose masses depend strongly on the functional, and whose real carriers often hop as small polarons."}}, "run_times": {"this_property": ["r²SCAN+rVV10 single point with band energies, 6 runs (44 atoms, 24 k-points): from 8 s (bands at 1 k-point) to 69 s (bands at 320 k-points) on 16 vCPUs (AMD EPYC), summing to 2.7 min.", "BoltzTraP2, band interpolation and Boltzmann transport (44 atoms, 6 bands, 401 irreducible k-points): 4 s on 4 vCPUs (Intel Xeon).", "Together these used 43 vCPU-minutes."]}}